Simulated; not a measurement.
{"formula": "Sc4Cu2AuAl", "space_group": "R-3m", "property": "Mössbauer parameters", "of": {"nucleus": "197Au"}, "method": {"name": "r²SCAN", "program": "dft", "known_error": "Those of linear gold(I) were 11 to 38% too small, and those of square-planar gold(III) up to 1.9 mm/s off, most of all where the measured one is near zero."}, "notes": ["Spin–orbit coupling is left out, which can move the gradients at and beside Au. In our tests it moved some heavy elements' by next to nothing, and Bi's in Bi₂Se₃ by over half.", "The line was fitted to shifts from −1.47 to +2.45 mm/s, so one outside that range may be further off."], "values": {"sites": {"Au": {"isomer_shift_mm_per_s": null, "quadrupole_splitting_mm_per_s": 0.21, "Vzz_1e21_V_per_m2": 2.01, "asymmetry": 0, "Vzz_axis": "along c (towards a neighbouring Sc)"}}}, "structure": {"cell": {"a": 4.677, "c": 23.181}, "sites": [["Sc", "6c", 0, 0, 0.1224], ["Sc", "6c", 0, 0, 0.374], ["Cu", "6c", 0, 0, 0.2398], ["Au", "3a", 0, 0, 0], ["Al", "3b", 0, 0, 0.5]], "relaxed_in": "r²SCAN", "starting_structure": "a calculated one from the Alexandria database"}, "ground_state": {"method": "r²SCAN", "program": "dft", "energy_above_hull_meV_per_atom": 43, "magnetic_order": "none"}, "notes_on_the_results": {"notes": ["The parameters are for atoms at rest. Velocities are for the γ ray of 77.3 keV. The splitting has the sign of eQVzz, for the ground level's tabulated quadrupole moment Q of +547 mb (Stone, IAEA, INDC(NDS)-0833, 2021).", "At Au the isomer shift comes out as +6.85 mm/s.", "By Löwdin's projections in the DFT code, Au's d orbitals hold 9.55 electrons, and dxy + dx²−y² − (dxz + dyz)/2 − dz² is 0.00, with z along the axis of Vzz. These counts move charge from anions to cations, so they compare only between sites with like neighbours, and to about 0.03 electron. A positive imbalance makes Vzz more positive, but uneven p orbitals, which aren't counted, often outweigh it.", "The isomer shift is against a source in Pt, from the density at the nucleus by a straight line that is fitted to the measured shifts of 12 sites. It misses those by nearly a fifth of their range, so the shift isn't given as a value."]}, "run_times": {"this_property": ["r²SCAN single point with electric field gradients (8 atoms, 2,916 k-points): 93 s on 4 vCPUs (Intel Xeon).", "r²SCAN single point with electric field gradients on a coarser k-mesh as a check (8 atoms, 1,372 k-points): 35 s on 4 vCPUs (Intel Xeon).", "r²SCAN single point (8 atoms, 784 k-points): 27 s on 4 vCPUs (AMD EPYC).", "Together these used 10 vCPU-minutes."]}}